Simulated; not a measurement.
{"material": "Pt8In2As", "space_group": "P4/mmm (123)", "method": "Plane-wave PAW DFT in our DFT code, on a perfect, fully ordered crystal, which may really be disordered, or stable only at another pressure or temperature. The main method, r²SCAN, relaxed it at 0 K within its space group, and searched its primitive cell for a lower electronic or magnetic state. Its Fermi surface is in r²SCAN, PBEsol, LAK (the meta-GGA of Lebeda, Aschebrock and Kümmel), HSE06 and r²SCAN with spin–orbit coupling, all from that structure and any moments, with no further search. Spin–orbit coupling is left out unless it's named. The interpolated bands were cut into sheets at a row of energies, for a thermal mean at 295 K, and Chambers's formula was summed over the electrons' semiclassical orbits on them, without magnetic breakdown. Except in any section on phonons, the scattering isn't calculated. Every state is assumed to have either the same mean free path λ or the same relaxation time, whose size then cancels from the weak-field Hall coefficient. In r²SCAN, PBEsol, LAK and HSE06 the sheets are the program's coarser ones, since the run with the usual ones failed. The Hall tensors for assumed scattering in r²SCAN, PBEsol, LAK and HSE06, at 295 K, and any bands' parts of them, come instead from further runs, in which our own code summed the weak-field limit of Chambers's formula over the sheets' triangles, with no orbits. Those sheets were cut at the usual accuracy, though in r²SCAN, PBEsol, LAK and HSE06 without the program's optional refinement.", "definitions": "The Hall tensor R is that of E = (R B) × J, and is negative for electrons. Its mean is a third of its trace. The Hall density is 1/|eR|, from that mean, and counts the carriers only for a single round pocket. ρλ is the resistivity times an equal path, and its mean is that of the mean conductivity. The Hall mobility is the size of the mean R over the mean resistivity, so in an anisotropic metal it mixes directions. It's left out where the anisotropy is extreme, or puts it above the mobility for every choice of axes. The ballistic conductance is per area of the named plane. x lies along a, y in the plane of a and b, and z at right angles to both.", "tests": "Our tests, as shares of a Hall tensor's largest component (or of 0.5e-10 m³/C, if that is more), for assumed scattering: in the main method, finer meshes and sheets moved about 4,000 metals' tensors at 0 K by a median 0.3%, about one in 100 by over 10%, and the worst by 56%. Our own sum over the triangles stands in for the orbits where the usual sheets failed, where ρλ differs over tenfold between directions, or where the tensors at 0 and 295 K lie very far apart. In PBEsol, VASP with BoltzTraP2 repeated 131 cells of up to 8 atoms within a median 2.5% for equal paths and 5% for equal times, though a tenth were over about 20% off, and the worst 73%. The finer settings moved the mean transverse magnetoresistance at 100 T nm by a median 0.3% of itself and up to 20%, where it's over 0.001%. HSE06's k-mesh is twice as coarse as the others', and neither it nor the phonons' meshes were tested.", "lab_check": "Our Hall coefficients missed their lab check, which was fixed beforehand for equal paths. In 15 nonmagnetic compounds at room temperature, two of them silicides and none an aluminide, the main method's differed from the measured ones by a median 59%, with one sign wrong, and 5 of 14 elements' signs were wrong too. For equal times the compounds' differed by 57%, with no sign wrong. With the phonons' own scattering they differed by 39%, with no sign wrong, in the 14 that gave a value. Most of the measurements are of films or were read off figures, and three doubtful ones were left out. Other studies of three of our worst misses, which we looked for only afterwards, differ from those used by up to tenfold and lie nearer to ours, so these figures may overstate our errors up to twofold.", "doubts": ["Some of these results are doubtful; see the notes after them."], "with_the_phonons'_scattering": "Its phonons weren't calculated, so its stability is unchecked too.", "Hall_coefficient_at_295_K_for_assumed_scattering_1e-10_m3_C": {"r²SCAN": {"equal_mean_free_paths": {"field along a": 6.68, "field along c": 9.62, "mean": 7.66}, "equal_relaxation_times": {"field along a": 5.55, "field along c": 9.5, "mean": 6.87}}, "PBEsol": {"equal_mean_free_paths": {"field along a": 6.08, "field along c": 9.6, "mean": 7.25}, "equal_relaxation_times": {"field along a": 5.52, "field along c": 10.0, "mean": 7.02}}, "LAK": {"equal_mean_free_paths": {"field along a": 6.93, "field along c": 9.58, "mean": 7.82}, "equal_relaxation_times": {"field along a": 5.05, "field along c": 8.83, "mean": 6.31}}, "HSE06": {"equal_mean_free_paths": {"field along a": 6.65, "field along c": 9.76, "mean": 7.69}, "equal_relaxation_times": {"field along a": 5.02, "field along c": 8.65, "mean": 6.23}}, "r²SCAN with spin–orbit coupling": {"equal_mean_free_paths": {"field along a": 10.1, "field along c": 10.4, "mean": 10.2}, "equal_relaxation_times": {"field along a": 5.13, "field along c": 10.0, "mean": 6.77}}}, "its_mean_for_equal_paths": {"sign": "All 5 methods with a value have it positive, though they share that assumption.", "range_across_methods_1e-10_m3_C": 2.95, "as_percent_of_their_mean_size": 36.0}, "from_that_mean": {"r²SCAN": {"sign": "as of holes", "Hall_density_1e22_per_cm3": 0.815, "Hall_density_per_atom": 0.133, "Hall_mobility_for_each_nm_of_path_cm2_V_s": 3.59}, "PBEsol": {"sign": "as of holes", "Hall_density_1e22_per_cm3": 0.861, "Hall_density_per_atom": 0.141, "Hall_mobility_for_each_nm_of_path_cm2_V_s": 3.41}, "LAK": {"sign": "as of holes", "Hall_density_1e22_per_cm3": 0.799, "Hall_density_per_atom": 0.13, "Hall_mobility_for_each_nm_of_path_cm2_V_s": 3.67}, "HSE06": {"sign": "as of holes", "Hall_density_1e22_per_cm3": 0.812, "Hall_density_per_atom": 0.133, "Hall_mobility_for_each_nm_of_path_cm2_V_s": 3.42}, "r²SCAN with spin–orbit coupling": {"sign": "as of holes", "Hall_density_1e22_per_cm3": 0.614, "Hall_density_per_atom": 0.1, "Hall_mobility_for_each_nm_of_path_cm2_V_s": 3.82}}, "by_band_in_r²SCAN_for_equal_paths": {"about": "The bands near the Fermi level, upwards in energy, but for those with next to no part. Two that a screw axis sticks together on a face of the zone count as one.", "bands": [{"percent_of_the_conductivity": 4.9, "part_of_the_mean_Hall_coefficient_1e-10_m3_C": 1.09}, {"percent_of_the_conductivity": 16.1, "part_of_the_mean_Hall_coefficient_1e-10_m3_C": 3.12}, {"percent_of_the_conductivity": 31.4, "part_of_the_mean_Hall_coefficient_1e-10_m3_C": 2.67}, {"percent_of_the_conductivity": 43.8, "part_of_the_mean_Hall_coefficient_1e-10_m3_C": 1.66}, {"percent_of_the_conductivity": 3.8, "part_of_the_mean_Hall_coefficient_1e-10_m3_C": -0.876}]}, "magnetoresistance": {"about": "The rise of the resistivity in a field, in % and to no finer than 0.001, for equal paths. It depends only on the field times the path. A mean is over fields and currents along x, y and z. These values have no lab check.", "transverse_mean": {"r²SCAN": {"100 T nm": 3.0, "1000 T nm": 66.0}, "PBEsol": {"100 T nm": 3.0, "1000 T nm": 63.0}, "LAK": {"100 T nm": 3.3, "1000 T nm": 71.0}, "HSE06": {"100 T nm": 3.7, "1000 T nm": 79.0}, "r²SCAN with spin–orbit coupling": {"100 T nm": 1.3, "1000 T nm": 48.0}}, "longitudinal_mean": {"r²SCAN": {"100 T nm": 1.4, "1000 T nm": 19.0}, "PBEsol": {"100 T nm": 1.3, "1000 T nm": 18.0}, "LAK": {"100 T nm": 1.5, "1000 T nm": 20.0}, "HSE06": {"100 T nm": 1.7, "1000 T nm": 21.0}, "r²SCAN with spin–orbit coupling": {"100 T nm": 0.26, "1000 T nm": 6.1}}, "in_r²SCAN_at_100_T_nm": {"field along x": {"current along x": 1.1, "current along y": 1.6, "current along z": 6.2}, "field along y": {"current along x": 1.6, "current along y": 1.1, "current along z": 6.2}, "field along z": {"current along x": 1.3, "current along y": 1.3, "current along z": 2.0}}}, "Fermi_surface": {"r²SCAN": {"rho_lambda_1e-16_ohm_m2": {"along a": 20.4, "along c": 23.5, "mean": 21.3}, "mean_speed_1e5_m_s": 4.37, "ballistic_conductance_1e15_S_m2": {"(001)": 0.315, "(100)": 0.354, "(110)": 0.363, "(101)": 0.354, "(111)": 0.362}}, "PBEsol": {"rho_lambda_1e-16_ohm_m2": {"along a": 20.4, "along c": 23.2, "mean": 21.3}, "mean_speed_1e5_m_s": 3.97, "ballistic_conductance_1e15_S_m2": {"(001)": 0.317, "(100)": 0.353, "(110)": 0.362, "(101)": 0.354, "(111)": 0.361}}, "LAK": {"rho_lambda_1e-16_ohm_m2": {"along a": 20.1, "along c": 24.3, "mean": 21.3}, "mean_speed_1e5_m_s": 4.63, "ballistic_conductance_1e15_S_m2": {"(001)": 0.31, "(100)": 0.357, "(110)": 0.367, "(101)": 0.356, "(111)": 0.365}}, "HSE06": {"rho_lambda_1e-16_ohm_m2": {"along a": 19.8, "along c": 30.6, "mean": 22.5}, "mean_speed_1e5_m_s": 5.41, "ballistic_conductance_1e15_S_m2": {"(001)": 0.264, "(100)": 0.353, "(110)": 0.364, "(101)": 0.346, "(111)": 0.36}}, "r²SCAN with spin–orbit coupling": {"rho_lambda_1e-16_ohm_m2": {"along a": 22.4, "along c": 42.3, "mean": 26.6}, "mean_speed_1e5_m_s": 4.08, "ballistic_conductance_1e15_S_m2": {"(001)": 0.211, "(100)": 0.309, "(110)": 0.318, "(101)": 0.301, "(111)": 0.312}}}, "at_0_K": {"Hall_coefficient_1e-10_m3_C": {"r²SCAN": {"equal_mean_free_paths": {"field along a": 7.38, "field along c": 10.2, "mean": 8.33}, "equal_relaxation_times": {"field along a": 5.86, "field along c": 9.71, "mean": 7.14}}}, "largest_change_of_a_component_with_finer_meshes_and_sheets_in_r²SCAN": {"equal_mean_free_paths": {"1e-10_m3_C": 0.025, "percent_of_the_largest_component": 0.2}, "equal_relaxation_times": {"1e-10_m3_C": 0.018, "percent_of_the_largest_component": 0.2}}}, "copper_calculated_likewise": {"Hall_coefficient_at_295_K_1e-10_m3_C": {"with_the_phonons'_scattering": {"r²SCAN": -0.399, "PBEsol": -0.389, "RPBE": -0.477}, "equal_mean_free_paths": {"r²SCAN": -0.357, "PBEsol": -0.358, "LAK": -0.35, "HSE06": -0.375}, "equal_relaxation_times": {"r²SCAN": -0.452, "PBEsol": -0.453, "LAK": -0.444, "HSE06": -0.472}}, "transverse_magnetoresistance_at_100_T_nm_percent": {"r²SCAN": 0.027, "PBEsol": 0.027, "LAK": 0.027, "HSE06": 0.028}}, "structure_in_r²SCAN": {"conventional_cell": {"lengths_A": [4.0072, 4.0072, 11.1909], "angles_deg": [90.0, 90.0, 90.0]}, "primitive_vectors_A": [[4.0072, 0.0, 0.0], [0.0, 4.0072, 0.0], [0.0, 0.0, 11.1909]], "fractional_sites": [["Pt", 0.0, 0.5, 0.5], ["Pt", 0.5, 0.0, 0.5], ["Pt", 0.0, 0.0, 0.3206], ["Pt", 0.0, 0.0, 0.6794], ["Pt", 0.0, 0.5, 0.1374], ["Pt", 0.5, 0.0, 0.1374], ["Pt", 0.0, 0.5, 0.8626], ["Pt", 0.5, 0.0, 0.8626], ["In", 0.5, 0.5, 0.3195], ["In", 0.5, 0.5, 0.6805], ["As", 0.0, 0.0, 0.0]]}, "notes_on_the_results": {"doubts": ["In HSE06 the program warned of a possible lower state, with a gap or unpaired spins, though true metals can get that warning too. None was searched for."]}, "run_times": ["r²SCAN relaxation of the crystal, with a search for lower electronic states, in our DFT code (11 atoms): 105 s on 32 vCPUs (AMD EPYC).", "r²SCAN Fermi sheets at 295 K, with their orbits in a magnetic field, in our DFT code, in which at least one calculation stopped for want of memory: 117 s on 16 vCPUs (AMD EPYC).", "r²SCAN Fermi sheets at 295 K, with their orbits in a magnetic field, in our DFT code (11 atoms): 59 s on 16 vCPUs (Intel Xeon).", "r²SCAN Fermi sheets at 0 K, with their orbits in a magnetic field, in our DFT code, 2 runs (11 atoms): 31 to 43 s each on 16 vCPUs (AMD EPYC).", "PBEsol Fermi sheets at 295 K, with their orbits in a magnetic field, in our DFT code, in which at least one calculation stopped for want of memory: 107 s on 16 vCPUs (AMD EPYC).", "PBEsol Fermi sheets at 295 K, with their orbits in a magnetic field, in our DFT code (11 atoms): 43 s on 16 vCPUs (AMD EPYC).", "LAK Fermi sheets at 295 K, with their orbits in a magnetic field, in our DFT code, in which at least one calculation stopped for want of memory: 116 s on 16 vCPUs (AMD EPYC).", "LAK Fermi sheets at 295 K, with their orbits in a magnetic field, in our DFT code (11 atoms): 92 s on 16 vCPUs (Intel Xeon).", "HSE06 Fermi sheets at 295 K, with their orbits in a magnetic field, in our DFT code, in which at least one calculation stopped for want of memory: 121 s on 16 vCPUs (AMD EPYC).", "HSE06 Fermi sheets at 295 K, with their orbits in a magnetic field, in our DFT code (11 atoms): 35 s on 16 vCPUs (AMD EPYC).", "r²SCAN with spin–orbit coupling Fermi sheets at 295 K, with their orbits in a magnetic field, in our DFT code (11 atoms): 142 s on 16 vCPUs (AMD EPYC).", "r²SCAN Fermi sheets at 295 K, for the sum over their triangles, in our DFT code (11 atoms): 115 s on 16 vCPUs (Intel Xeon).", "PBEsol Fermi sheets at 295 K, for the sum over their triangles, in our DFT code (11 atoms): 35 s on 16 vCPUs (Intel Xeon).", "LAK Fermi sheets at 295 K, for the sum over their triangles, in our DFT code (11 atoms): 53 s on 16 vCPUs (AMD EPYC).", "HSE06 Fermi sheets at 295 K, for the sum over their triangles, in our DFT code (11 atoms): 81 s on 16 vCPUs (Intel Xeon)."]}